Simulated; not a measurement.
{"formula": "MnRh2Cu", "space_group": "P4/mmm", "property": "magnetic ground state among collinear orders", "method": {"name": "r²SCAN", "program": "dft", "known_error": "On metals of V to Ni other than oxides and halides in our tests, it told rightly whether a magnet has a net moment or is an antiferromagnet in 82 of 96, made strong magnets' net moments 14% too large on average, and gave moments to 13 of 22 that have no magnetic order. Its competing phases and elements may have used any of our builds. Put on one zero, their energies agreed within 0.13 meV per atom in nine of ten, but about one magnetic run in fifty ended in another state."}, "notes": ["The moments are spins alone, and a site's is that within a sphere whose radius is about 0.4 of its atom's shortest bond.", "Moments that are too large can reverse the polarisation's sign, as they do in iron.", "In our tests r²SCAN made most magnetic metals' net moments too large, a few by over half. A weak moment can be several times too large, and even a large one may not be real."], "caution": "Some of these results are doubtful; see the notes after them.", "values": {"magnetic_order": "ferromagnetic", "kind_of_order_is_decided_in_this_method": true, "net_moment_μB_per_formula_unit": 4.1, "magnetisation_T": 0.91, "site_moments_μB": {"Mn": 3.61, "Rh": 0.18, "Cu": 0.14}, "spin_polarisation_at_fermi_level_percent": -12, "list_of_orders": [{"order": "parallel spins", "energy_meV_per_magnetic_atom": 0}, {"order": "spins opposed in none of the Mn–Mn pairs at 3.54 Å and 1/4 at 3.86 Å", "energy_meV_per_magnetic_atom": 4.1}, {"order": "spins opposed in none of the Mn–Mn pairs at 3.54 Å and half at 3.86 Å", "energy_meV_per_magnetic_atom": 33}, {"order": "spins opposed in all of the Mn–Mn pairs at 3.54 Å and half at 3.86 Å", "energy_meV_per_magnetic_atom": 35}]}, "structure": {"cell": {"a": 3.849, "c": 3.553}, "sites": [["Mn", "1a", 0, 0, 0], ["Rh", "2e", 0, 0.5, 0.5], ["Cu", "1c", 0.5, 0.5, 0]], "relaxed_in": "r²SCAN", "starting_structure": "a calculated one from the Alexandria database"}, "ground_state": {"method": "r²SCAN", "program": "dft", "energy_above_hull_meV_per_atom": 70}, "notes_on_the_results": {"notes": ["By their coarse meshes of k-points, the list's energies can be several meV off.", "The polarisation is averaged over about 0.1 eV, and is negative since it favours the minority spin.", "Another structure of this formula, one built by analogy with a form of VRh₂Cu, in space group Fm-3m, lies 7 meV per atom below the crystal.", "This is the lowest state found from seven collinear starts. The list's distances and energies, per Mn, are from rougher runs with fewer k-points, on the structure relaxed from parallel spins. With the two compared states relaxed and with the full k-points, the best other state of short period (spins opposed in none of the pairs at 3.54 Å and half at 3.86 Å) lies 12.2 meV per Mn higher. An order that turns over less often, as with two layers up and two down, or unevenly, as with one spin in four, lies closer to parallel spins, at +6.8 meV per Mn with the full k-points, but isn't counted as the best other state. The list leaves out further states, from +38 up."]}}